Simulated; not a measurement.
{"title": "Cl* + H* → HCl(g), with one atom from each of two neighbouring top atoms that aren't dimerised (SiH–Cl and SiH–H) on otherwise H-covered Si(001)-2×1, strained by +1.5% in its plane", "sort": "recombinative desorption", "process": "epitaxy on Si from the vapour, or its doping, pretreatment or contamination", "equation": "Cl* + H* → HCl(g)", "surface": "H-covered Si(001)-2×1, strained by +1.5% in its plane: rows of dimers, of which one in eight is opened into two units like those of the dihydride. Each dangling bond bears H, except at the reacting site. The site is two neighbouring top atoms that aren't dimerised (Si and Si), of which the first bears Cl and the second H. Each also has an outer H. In this step one atom leaves each of the two, so that they can dimerise. Both can instead leave one of them, which for H₂ on Si has a far lower barrier, so this needn't be the face's own. In the equation, * marks a group on the surface.", "series": [{"series": "recombinative desorption, as the strain changes (reaction: Cl* + H* → HCl(g); crystal: Si; face: (001)-2×1; cover of the other sites: H; with one atom from each of two neighbouring top atoms that aren't dimerised (SiH–Cl and SiH–H))", "what_changes": "the strain", "here": "strained by +1.5% in its plane"}, {"series": "recombinative desorption, as the site changes (reaction: Cl* + H* → HCl(g); crystal: Si; face: (001)-2×1; cover of the other sites: H; strain: strained by +1.5% in its plane)", "what_changes": "the site", "here": "with one atom from each of two neighbouring top atoms that aren't dimerised (SiH–Cl and SiH–H)"}, {"series": "recombinative desorption, as the reaction changes (crystal: Si; face: (001)-2×1; cover of the other sites: H; site: two neighbouring top atoms that aren't dimerised; strain: strained by +1.5% in its plane)", "what_changes": "the reaction", "here": "Cl* + H* → HCl(g), with one atom from each of two neighbouring top atoms that aren't dimerised (SiH–Cl and SiH–H)"}, {"series": "recombinative desorption, as the crystal changes (reaction: Cl* + H* → HCl(g); face: (001)-2×1; cover of the other sites: H; site: two neighbouring top atoms that aren't dimerised; strain: strained by +1.5% in its plane)", "what_changes": "the crystal", "here": "Si, with one atom from each of two neighbouring top atoms that aren't dimerised (SiH–Cl and SiH–H)"}], "method": {"slab": "The slab has 7 atomic layers, and was built, before its strain, at the bulk's r²SCAN+rVV10 lattice constants. Its lowest two layers are held, as is the underside's ending of H. The top's reconstruction and cover were chosen, and weren't tested against others. For this record DFT relaxed all but the 64 held atoms of the slab's 162 (Si₁₁₂H₄₉Cl), in a periodic cell of 15.61 by 15.61 Å at 90° (2.44 nm²) that is 25 Å high.", "dft": "Plane-wave PAW DFT in our DFT code, with a cutoff of 510 eV (around which the plane waves fade out), the single k-point (0.25, 0.25), Gaussian smearing of 0.02 eV and a dipole correction. Each gas is one molecule in a box, at the same cutoff. Structures were converged on r²SCAN+rVV10's own forces, to 0.03 eV/Å unless a doubt says otherwise, by our optimiser, in which a learned potential only chooses the next point. Each energy is then a single point with a search for lower electronic states, magnetic ones included. The values in HSE06-D3(BJ), rev-vdW-DF2, RPBE and ωB97M-V are such single points on r²SCAN+rVV10's structures, and not those methods' own minima or saddles. RPBE has no dispersion term, so can put a state that dispersion binds, as it does a large adsorbed molecule, far too high.", "search": "Paths were searched with the potential PET-MAD (PET-MAD-S 1.6, learned from r²SCAN without spin), with D3(BJ) added. From 1 choice of reacting atoms it relaxed 95 poses with the bonds half made, tried to climb from 1 of them to saddles, and drove the bonds from 10 other starts, and found 8 paths, repeats included. One of the lowest paths was then tried in DFT. Each saddle has a negative curvature in DFT, and was followed down on both sides. A lower path, or another reaction altogether, may exist.", "clusters": "A value “on a cluster” is the slab's in ωB97M-V, plus the named method's less ωB97M-V's on H15ClSi9, which is cut from each structure around the reacting atoms, with H on its 12 cut bonds. A gas is its own cluster. Those runs are our DFT code's, all-electron and scalar-relativistic, with the functionals in x2c-TZVPPall with added diffuse functions, and with no counterpoise correction. CCSD(T) is on restricted Hartree–Fock orbitals, with a frozen core and frozen natural orbitals, in x2c-TZVPPall, and MP2 adds the step to x2c-QZVPPall with diffuse functions, without extrapolating. Whatever the cluster leaves out, such as most of a molecule's binding by dispersion, stays the hybrid's. As a test of the cut, the change from r²SCAN+rVV10 to ωB97M-V in the barrier differs by 0.00 eV between cluster and slab, or 0% of that value.", "zero_point_terms": "They are harmonic, from the vibrations of 10 atoms at and around the reacting bonds, with all the others held. Each is for r²SCAN+rVV10's own states, and needn't suit a method whose value is between others."}, "known_errors": ["This sort of step missed our check against measurements. Against 6 measured barriers to the desorption of H₂ from Si, Ge and diamond, and of HCl and HBr from Ge, with zero-point terms added and the lowest of our mechanisms for each, r²SCAN+rVV10 was off by 0.33 eV on average (15% of their mean size), and too high in 4. On the same structures the error was 0.34 eV (15%) in HSE06-D3(BJ), 0.43 eV (19%) in rev-vdW-DF2, 0.49 eV (21%) in RPBE. Of 8 differences over 0.3 eV between those cases, r²SCAN+rVV10 had the right sign in 8, and was off by 0.63 eV (39%) on average. Most of the references rest on desorption peaks with an assumed prefactor, and are uncertain by about 15%. The largest misses, on diamond, are each for one mechanism. ", "In 94 random steps of this kind, a second search with two to four times the tries found a path more than 0.1 eV lower, or one with no barrier, in 6, where barriers averaged 1.0 eV. Six slower ones hadn't ended, and neither search can find a mechanism that wasn't among its routes.", "On our structures, mostly of non-metals, VASP's single points repeated 133 of r²SCAN+rVV10's barriers to 0.008 eV on average (1% of their mean size), and 159 reaction energies to 0.012 eV (1%). A finer k-mesh moved such values by under 0.01 eV on average (under 1%), and by 0.17 eV at most.", "Energies are electronic ones, extrapolated to no smearing, with no zero-point, thermal or entropy terms and no spin–orbit coupling. They hold for this slab and coverage, and the slab's size wasn't varied for this case."], "reacting_bonds": {"site_and_mechanism": "the two groups join and leave", "bonds_to_form": ["Cl162–H161"], "bonds_to_break": ["Si12–H161"], "pairs_that_the_search_drew_together": ["Si11–Si12"], "bonds_free_to_break_or_stay": ["Si11–Cl162"]}, "outcome": "One saddle was found on the path.", "values": [{"quantity": "barrier", "definition": "The energy of the saddle less that of the surface before the step.", "eV": {"r²SCAN+rVV10": 2.14, "CCSD(T) on a cluster": 2.41, "HSE06-D3(BJ)": 2.22, "rev-vdW-DF2": 1.99, "RPBE": 2.04, "ωB97M-V": 2.41}, "agreement": "The slab's 4 methods with dispersion span 0.42 eV, or 20% of r²SCAN+rVV10's value.", "zero_point_term_to_add_eV": {"r²SCAN+rVV10": -0.09}}, {"quantity": "reverse barrier", "definition": "The energy of the saddle less that of the path's end.", "eV": {"r²SCAN+rVV10": 1.31, "CCSD(T) on a cluster": 1.58, "HSE06-D3(BJ)": 1.43, "rev-vdW-DF2": 1.2, "RPBE": 1.49, "ωB97M-V": 1.5}, "agreement": "The slab's 4 methods with dispersion span 0.30 eV, or 23% of r²SCAN+rVV10's value.", "zero_point_term_to_add_eV": {"r²SCAN+rVV10": -0.05}}, {"quantity": "reaction energy", "definition": "The energy of the products apart less that of the surface before the step. It's negative where the step releases energy. The surface after was relaxed from this path's end, and may not be in its lowest form.", "eV": {"r²SCAN+rVV10": 0.98, "CCSD(T) on a cluster": 0.98, "HSE06-D3(BJ)": 0.96, "rev-vdW-DF2": 0.92, "RPBE": 0.47, "ωB97M-V": 1.06}, "agreement": "The slab's 4 methods with dispersion agree on the sign, and span 0.14 eV, or 14% of r²SCAN+rVV10's value. RPBE, without dispersion, has the same sign as r²SCAN+rVV10.", "zero_point_term_to_add_eV": {"r²SCAN+rVV10": -0.07}}, {"quantity": "reaction energy before anything leaves", "definition": "The energy of the path's end less that of the surface before the step.", "eV": {"r²SCAN+rVV10": 0.83, "CCSD(T) on a cluster": 0.83, "HSE06-D3(BJ)": 0.78, "rev-vdW-DF2": 0.78, "RPBE": 0.55, "ωB97M-V": 0.9}, "agreement": "The slab's 4 methods with dispersion agree on the sign, and span 0.12 eV, or 14% of r²SCAN+rVV10's value. RPBE, without dispersion, has the same sign as r²SCAN+rVV10.", "zero_point_term_to_add_eV": {"r²SCAN+rVV10": -0.04}}, {"quantity": "desorption energy of what leaves", "definition": "The energy of the products apart less that of the path's end. It includes the surface's relaxation afterwards, and no barrier to it was searched for.", "eV": {"r²SCAN+rVV10": 0.15, "CCSD(T) on a cluster": 0.15, "HSE06-D3(BJ)": 0.18, "rev-vdW-DF2": 0.14, "RPBE": -0.07, "ωB97M-V": 0.15}, "agreement": "The slab's 4 methods with dispersion agree on the sign, and span 0.04 eV, or 27% of r²SCAN+rVV10's value. RPBE, without dispersion, has the opposite sign to r²SCAN+rVV10.", "zero_point_term_to_add_eV": {"r²SCAN+rVV10": -0.03}}], "rate_constants": {"about": "log₁₀ of rates in s⁻¹ over one saddle at one site, by harmonic transition-state theory. Each takes its method's energies, and r²SCAN+rVV10's quantum vibrations of the atoms that the zero-point terms cover, with those under 50 cm⁻¹ raised to that. The spread is that of the methods with dispersion. It isn't the whole error, since tunnelling, other paths, anharmonic motion and the other atoms' entropy are left out. None is given where a barrier is too low for the theory, or from a molecule that the method binds by under 3kT. They haven't been checked against measurements, and aren't rates of growth or etching.", "tables": [{"of": "From the surface before the step over the saddle.", "rates": [{"celsius": 400, "log10_per_second": {"r²SCAN+rVV10": -2.6, "CCSD(T) on a cluster": -4.7, "HSE06-D3(BJ)": -3.2, "rev-vdW-DF2": -1.5, "RPBE": -1.9, "ωB97M-V": -4.6}, "spread_in_decades": 3.2}, {"celsius": 600, "log10_per_second": {"r²SCAN+rVV10": 1.0, "CCSD(T) on a cluster": -0.6, "HSE06-D3(BJ)": 0.5, "rev-vdW-DF2": 1.8, "RPBE": 1.5, "ωB97M-V": -0.6}, "spread_in_decades": 2.4}, {"celsius": 800, "log10_per_second": {"r²SCAN+rVV10": 3.2, "CCSD(T) on a cluster": 1.9, "HSE06-D3(BJ)": 2.8, "rev-vdW-DF2": 3.9, "RPBE": 3.7, "ωB97M-V": 1.9}, "spread_in_decades": 2.0}, {"celsius": 1000, "log10_per_second": {"r²SCAN+rVV10": 4.8, "CCSD(T) on a cluster": 3.7, "HSE06-D3(BJ)": 4.4, "rev-vdW-DF2": 5.3, "RPBE": 5.2, "ωB97M-V": 3.7}, "spread_in_decades": 1.6}]}]}, "states": {"about": "All of these are r²SCAN+rVV10's, unless a key names another method. An atom's number is its place in the cell, and a bonded neighbour is any atom within about 1.3 times the sum of the covalent radii, which at a saddle can be a mere contact. Energies count from the surface before the step, with any arriving gas far away. An imaginary wavenumber is from DFT's curvature along a direction that the optimiser's model gave, so its size is a lower limit. Stiff vibrations are the harmonic ones above 1300 cm⁻¹, of the atoms around the reacting bonds alone. Bader's charges are left out where their basins were doubtful, and on a slab with covalent bonds between like atoms, where their signs can mislead. Löwdin's are on another scale, and are too positive by the electrons that their orbitals miss, as their mean shows. A slab's gap and edges are those of the whole thin slab at its k-points, surface states and underside included, so they aren't the material's own. Those points omit Γ, so they can overstate even the slab's gap, and serve only to compare states. Where a molecule has no bound empty level, its LUMO is a state of its box. The dipole is the whole cell's, and is positive where its positive end is on top.", "in_order": [{"state": "the surface before the step", "is": "a minimum", "energy_eV": 0.0, "lengths_Å": {"Cl162–H161": 2.71, "Si12–H161": 1.48, "Si11–Si12": 4.34, "Si11–Cl162": 2.07}, "stiff_vibrations_per_cm": [2154, 2158, 2230], "bonded_neighbours_Å": {"Si11": "H145 1.49, Cl162 2.07, Si23 2.37, Si27 2.37", "Si12": "H161 1.48, H146 1.49, Si28 2.36, Si24 2.36", "H161": "Si12 1.48", "Cl162": "Si11 2.07"}, "loewdin_charges_e": {"Si11": 0.49, "Si12": 0.27, "H161": -0.05, "Cl162": -0.24, "mean of all atoms": 0.04}, "gap_eV": {"r²SCAN+rVV10": 1.83, "HSE06-D3(BJ)": 2.29}, "band_edges_from_the_vacuum_eV": {"r²SCAN+rVV10": {"highest_filled": -5.51, "lowest_empty": -3.68}, "HSE06-D3(BJ)": {"highest_filled": -5.77, "lowest_empty": -3.48}}, "dipole_e_Å": 0.05}, {"state": "the path's start", "is": "a minimum", "energy_eV": 0.0, "lengths_Å": {"Cl162–H161": 2.71, "Si12–H161": 1.48, "Si11–Si12": 4.34, "Si11–Cl162": 2.07}}, {"state": "the saddle", "is": "a saddle", "energy_eV": 2.14, "lengths_Å": {"Cl162–H161": 1.92, "Si12–H161": 1.71, "Si11–Si12": 2.91, "Si11–Cl162": 3.16}, "angles_deg": {"Si12–H161–Cl162": 121, "Si11–Cl162–H161": 28}, "imaginary_wavenumber_per_cm": 612, "stiff_vibrations_per_cm": [1529, 2204, 2205], "bonded_neighbours_Å": {"Si11": "H145 1.48, H161 1.71, Si23 2.36, Si27 2.37, Si12 2.91", "Si12": "H146 1.48, H161 1.71, Si24 2.36, Si28 2.37, Si11 2.91", "H161": "Si11 1.71, Si12 1.71", "Cl162": "none"}, "loewdin_charges_e": {"Si11": 0.35, "Si12": 0.35, "H161": 0.04, "Cl162": -0.53, "mean of all atoms": 0.04}, "gap_eV": {"r²SCAN+rVV10": 1.83, "HSE06-D3(BJ)": 2.28}, "dipole_e_Å": -0.31}, {"state": "the path's end", "is": "a minimum", "energy_eV": 0.83, "lengths_Å": {"Cl162–H161": 1.29, "Si12–H161": 3.46, "Si11–Si12": 2.42, "Si11–Cl162": 4.03}, "stiff_vibrations_per_cm": [2094, 2166, 2839], "bonded_neighbours_Å": {"Si11": "H145 1.50, Si23 2.37, Si27 2.37, Si12 2.42", "Si12": "H146 1.49, Si24 2.37, Si28 2.37, Si11 2.42", "H161": "Cl162 1.29", "Cl162": "H161 1.29"}, "loewdin_charges_e": {"Si11": 0.14, "Si12": 0.15, "H161": 0.26, "Cl162": -0.19, "mean of all atoms": 0.04}, "gap_eV": {"r²SCAN+rVV10": 1.82, "HSE06-D3(BJ)": 2.27}, "dipole_e_Å": 0.03}, {"state": "the surface after the step", "is": "a minimum", "lengths_Å": {"Si11–Si12": 2.42}, "stiff_vibrations_per_cm": [2152, 2158], "bonded_neighbours_Å": {"Si11": "H145 1.49, Si23 2.37, Si27 2.37, Si12 2.42", "Si12": "H146 1.49, Si24 2.37, Si28 2.37, Si11 2.42"}, "loewdin_charges_e": {"Si11": 0.15, "Si12": 0.15, "mean of all atoms": 0.04}, "gap_eV": {"r²SCAN+rVV10": 1.82, "HSE06-D3(BJ)": 2.27}, "band_edges_from_the_vacuum_eV": {"r²SCAN+rVV10": {"highest_filled": -5.42, "lowest_empty": -3.6}, "HSE06-D3(BJ)": {"highest_filled": -5.66, "lowest_empty": -3.39}}, "dipole_e_Å": 0.18}, {"state": "the leaving gas", "is": "a molecule of HCl", "lengths_Å": {"Cl162–H161": 1.28}, "stiff_vibrations_per_cm": [2972], "bonded_neighbours_Å": {"H161": "Cl162 1.28", "Cl162": "H161 1.28"}, "loewdin_charges_e": {"H161": 0.28, "Cl162": -0.19, "mean of all atoms": 0.05}, "homo_lumo_gap_eV": {"r²SCAN+rVV10": 7.77, "HSE06-D3(BJ)": 8.29}}]}, "structures": {"about": "Positions in Å of the reacting groups and the atoms that hold them, with the vacuum along +z. The slab is periodic in its plane, so two bonded atoms may be printed a cell apart. The minima and saddles are r²SCAN+rVV10's.", "the path's start": "Si11 7.50 7.80 14.94; Si12 11.84 7.80 14.99; Si23 7.87 5.83 13.69; Si24 11.65 5.84 13.69; Si27 7.87 9.78 13.69; Si28 11.65 9.76 13.69; H145 6.02 7.80 15.18; H146 13.23 7.80 15.55; H161 10.90 7.80 16.14; Cl162 8.29 7.80 16.86", "the saddle": "Si11 8.30 7.78 14.90; Si12 11.21 7.78 14.90; Si23 7.94 5.81 13.64; Si24 11.57 5.81 13.64; Si27 7.91 9.80 13.73; Si28 11.60 9.80 13.73; H145 7.67 7.62 16.24; H146 11.85 7.63 16.23; H161 9.76 8.24 15.67; Cl162 9.75 9.64 17.00", "the path's end": "Si11 8.55 7.80 14.86; Si12 10.97 7.80 14.88; Si23 7.92 5.84 13.67; Si24 11.59 5.85 13.68; Si27 7.92 9.76 13.69; Si28 11.59 9.76 13.69; H145 8.03 7.78 16.26; H146 11.48 7.78 16.28; H161 9.02 8.83 17.53; Cl162 9.67 9.68 18.24"}, "run_times": ["relaxations with the learned potential PET-MAD and D3(BJ) (162 atoms): 31 s on 8 vCPUs (Intel Xeon).", "search for the step's paths with the learned potential PET-MAD and D3(BJ) (162 atoms): 1,009 s on 16 vCPUs (AMD EPYC).", "r²SCAN+rVV10 relaxation in our DFT code, with the learned potential PET-MAD choosing the steps, 2 runs (160 to 162 atoms): 54 to 86 s each on 16 vCPUs (AMD EPYC).", "r²SCAN+rVV10 single point in our DFT code, with a search for lower electronic states, 6 runs (160 to 162 atoms): 150 to 430 s each on 16 vCPUs (AMD EPYC).", "r²SCAN+rVV10 search for saddles and their ends in our DFT code, with the learned potential PET-MAD choosing the steps (162 atoms): 1,763 s on 16 vCPUs (AMD EPYC).", "r²SCAN+rVV10 relaxation of a molecule in our DFT code, with the learned potential PET-MAD choosing the steps (2 atoms): 27 s on 8 vCPUs (AMD EPYC).", "r²SCAN+rVV10 single point of a molecule in our DFT code, with a search for lower electronic states (2 atoms): 24 s on 8 vCPUs (AMD EPYC).", "rev-vdW-DF2 single point of a molecule in our DFT code, with a search for lower electronic states (2 atoms): 14 s on 8 vCPUs (AMD EPYC).", "RPBE single point of a molecule in our DFT code, with a search for lower electronic states (2 atoms): 9 s on 8 vCPUs (AMD EPYC).", "HSE06-D3(BJ) single point of a molecule in our DFT code, with a search for lower electronic states (2 atoms): 16 s on 8 vCPUs (Intel Xeon).", "ωB97M-V single point of a molecule in our DFT code, with a search for lower electronic states (2 atoms): 44 s on 8 vCPUs (Intel Xeon).", "rev-vdW-DF2 single point in our DFT code, with a search for lower electronic states (162 atoms): 101 s on 16 vCPUs (AMD EPYC).", "RPBE single point in our DFT code, with a search for lower electronic states (162 atoms): 56 s on 16 vCPUs (AMD EPYC).", "HSE06-D3(BJ) single point in our DFT code, with a search for lower electronic states (162 atoms): 20 s on one H200.", "ωB97M-V single point in our DFT code, with a search for lower electronic states (162 atoms): 59 s on one H200.", "rev-vdW-DF2 single points on 3 structures in our DFT code, with a search for lower electronic states (162 atoms): 296 s on 16 vCPUs (AMD EPYC).", "RPBE single points on 3 structures in our DFT code, with a search for lower electronic states (162 atoms): 202 s on 16 vCPUs (AMD EPYC).", "HSE06-D3(BJ) single points on 3 structures in our DFT code, with a search for lower electronic states (162 atoms): 59 s on one H200.", "ωB97M-V single points on 3 structures in our DFT code, with a search for lower electronic states (162 atoms): 200 s on one H200.", "r²SCAN+rVV10 force constants by finite differences in our DFT code, 4 runs (160 to 162 atoms): 787 to 1,408 s each on 16 vCPUs (AMD EPYC).", "r²SCAN+rVV10 force constants by finite differences in our DFT code (2 atoms): 42 s on 8 vCPUs (AMD EPYC).", "single points of a molecule or a capped cluster in HSE06-D3(BJ), ωB97M-V, r²SCAN+rVV10, in a triple-zeta basis, in our DFT code, 5 runs (2 to 25 atoms): 7 to 49 s each on 8 vCPUs (AMD EPYC).", "CCSD(T) of a molecule or a capped cluster in a triple-zeta basis, with MP2 in a quadruple-zeta one, in our DFT code, 4 runs (23 to 25 atoms): 91 to 198 s each on 32 vCPUs (AMD EPYC, Intel Xeon).", "CCSD(T) of a molecule or a capped cluster in a triple-zeta basis, with MP2 in a quadruple-zeta one, in our DFT code (2 atoms): 7 s on 8 vCPUs (AMD EPYC)."]}